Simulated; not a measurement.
{"formula": "Cs2Cu3TiF12", "space_group": "P2_1/c", "property": "refractive index and optical absorption", "method": {"name": "r²SCAN by independent particles, moved to HSE06's gap, without excitons, local fields, phonons or spin–orbit coupling", "program": "dft", "known_error": "We have no test on magnets, and in our tests on 54 other crystals with direct gaps over 1.2 eV, it missed the refractive index measured below the gap by 3% on average."}, "notes": ["The onsets share the error of HSE06's gap. In our tests on 44 magnetic insulators of 3d metals, HSE06 missed the measured gap, mostly an edge of absorption, by 0.7 eV on average, and was usually too wide.", "Coordinates of k are in the reciprocal axes of the conventional cell.", "The remaining notes are on the crystal's structure and ground state.", "r²SCAN can choose the wrong magnetic order, or give one to a crystal that really has none."], "caution": "Some of these results are doubtful; see the notes after them.", "structure": {"cell": {"a": 7.812, "b": 7.022, "c": 12.178, "beta": 121.83}, "sites": [["Cs", "4e", 0.3418, 0.0033, 0.6154], ["Cu", "2a", 0, 0, 0], ["Cu", "4e", 0.0116, 0.2257, 0.2576], ["Ti", "2b", 0.5, 0, 0], ["F", "4e", 0.0316, 0.7133, 0.6062], ["F", "4e", 0.0615, 0.529, 0.8186], ["F", "4e", 0.0974, 0.1718, 0.141], ["F", "4e", 0.3346, 0.5452, 0.5661], ["F", "4e", 0.3341, 0.6523, 0.3558], ["F", "4e", 0.3525, 0.218, 0.9122]], "relaxed_in": "r²SCAN", "starting_structure": "a calculated one from the Materials Project"}, "values": {"refractive_index_at_long_wavelengths": 1.52, "electronic_permittivity": 2.3, "refractive_index_at_589_nm": 1.53, "refractive_index_at_589_nm_by_polarisation": {"perpendicular to the bc plane": 1.49, "along c": 1.55, "along b": 1.55}, "birefringence_at_long_wavelengths": 0.052, "birefringence_at_589_nm": 0.057, "abbe_number": 56, "onset_of_direct_absorption_at_1_per_μm_eV": 5.21, "onset_above_band_gap_eV": 0.29, "onset_of_direct_absorption_at_10_per_μm_eV": 5.82, "direct_absorption_at_589_nm_per_μm": 0, "efficiency_of_an_ideal_solar_cell_0.5_μm_thick_by_direct_absorption_percent": 0.0}, "ground_state": {"method": "r²SCAN", "program": "dft", "energy_above_hull_meV_per_atom": 0, "magnetic_order": "antiferromagnetic"}, "notes_on_the_results": {"notes": ["Every transition is moved up by 3.47 eV, which makes the least direct gap 4.95 eV, as in HSE06. The band gap in HSE06 is 4.92 eV, and without phonons nothing is absorbed between the two.", "The transition across r²SCAN's least direct gap, at the zone-boundary point k = (0.5, 0, −0.5), is forbidden or nearly so: its Kane energy 2|p|²/m is under 0.01 eV. No transition at that point up to 3.0 eV higher has a mean Kane energy of 1 eV.", "Some polarisation reaches 1 per μm at 5.03 eV, and at 6.21 eV all of them do, a spread of 1.19 eV. The first polarisation lies along b and the last nearly perpendicular to the bc plane, 90° apart. In between, the strongest absorption falls back to 0.95 per μm, at 5.18 eV.", "Up to 12 eV, the mean ε₂, smoothed by 0.1 eV, has peaks of 1.3 at 6.3 eV, 0.75 at 9.0 eV and 3.2 at 9.7 eV.", "The shift exceeds the gap that it corrects, so the strength of the absorption near the edge is uncertain. Where that absorption is strong, the index is uncertain too, even at long wavelengths. In a magnet one shift for all transitions is crude, and those within an ion's own shell, which colour many such crystals, are missing.", "The remaining notes are on the crystal's structure and ground state.", "Without a U, the gap in r²SCAN of a compound with moments on an open d shell can be several times too narrow."]}, "run_times": {"this_property": ["HSE06 single point with band energies (36 atoms, 18 k-points, bands at 8 k-points, spin-polarised): 91 s on 32 vCPUs (AMD EPYC).", "r²SCAN single point with independent-particle optics (36 atoms, 72 k-points, 36-point k-mesh for the optics, 298 bands, k·p interpolation between the k-points, spin-polarised): 2.4 min on 16 vCPUs (AMD EPYC).", "r²SCAN single point with independent-particle optics (36 atoms, 72 k-points, 1 k-point for the optics, 57 empty bands, spin-polarised): 2.8 min on 16 vCPUs (AMD EPYC).", "Together these used 2.2 vCPU-hours."]}}